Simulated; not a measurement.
{"formula": "Sc2InPuO8", "space_group": "Cmmm", "property": "orbital make-up of the electronic states", "method": {"name": "r²SCAN+U (U = 1 eV on Pu), with Löwdin's projections of the states", "program": "dft", "known_error": "We haven't tested it with a U on an f shell, and without a U another choice of orbitals often changes a share by 10 to 60% of itself, and typically moves a centre by 0.1 eV, or by 0.3 for an early metal's d and 0.7 for a metal's p."}, "notes": ["The DFT code projects the states on free atoms' orbitals, made orthogonal by Löwdin's method, and our own script averages over energy, so counts and shares are approximate.", "A shell's centre is the mean energy of the middle 80% of its filled states, over all its element's atoms, and its marks are the means around their 10% and 90% points. Its count includes its share of the bonds, so a formally empty shell has one too.", "What a shell has below the lowest energy that is counted, as in the 2s bands of N, O and F, is left out, so its count can be short.", "Energies are from the valence-band top, and states are counted down to −12 eV, or −17 for In 5s. A shell may have gaps between its marks, so its centre is a mean and needn't be a level. Weight in a distant band can pull a mark far out, and the centre too.", "The U lowers the filled states of the shell that it acts on and raises the empty ones, so these figures depend on its size.", "In reality the 5f states of Pu are much changed by spin–orbit coupling and by correlation, which are left out, so their figures are only a rough guide.", "The shares of the highest filled and the lowest empty state are means over any states that are degenerate with them. Those within 0.3 eV can differ, since a flatter band nearby can outweigh that state.", "The rest of the states lies in shells that aren't named, such as most elements' outer s, or in no orbital, as between the atoms. Most metals' empty p shells aren't projected on, so their neighbours' counts and shares take in part of that weight.", "The d shells of Sc and Pu are wide enough to take in part of the neighbours' states, so their weight in the filled states can be too high.", "These states are calculated without spin–orbit coupling, which would split In 5p.", "The remaining notes are on the crystal's structure and ground state.", "With spin–orbit coupling a gap in r²SCAN+U is usually too narrow, so it needn't be nearer the real one than the gap without.", "r²SCAN+U can choose the wrong magnetic order, or give one to a crystal that really has none."], "caution": "The crystal's structure or ground state is in some doubt; see the notes after the results.", "structure": {"cell": {"a": 6.702, "b": 6.941, "c": 6.574}, "sites": [["Sc", "4k", 0, 0, 0.2361], ["In", "2b", 0.5, 0, 0], ["Pu", "2c", 0.5, 0, 0.5], ["O", "4g", 0.1932, 0, 0], ["O", "4h", 0.2054, 0, 0.5], ["O", "8n", 0, 0.3047, 0.2722]], "relaxed_in": "r²SCAN+U (U = 1 eV on Pu)", "starting_structure": "a calculated one from the Alexandria database"}, "values": {"filled_shells": {"Sc 3d": {"electrons_per_atom": 1.1, "centre_eV": -2.36, "lower_mark_eV": -4.1, "upper_mark_eV": -0.9}, "In 5s": {"electrons_per_atom": 0.5, "centre_eV": -4.87, "lower_mark_eV": -7.6, "upper_mark_eV": -2.2}, "In 5p": {"electrons_per_atom": 0.7, "centre_eV": -3.08, "lower_mark_eV": -4.1, "upper_mark_eV": -1.4}, "Pu 6d": {"electrons_per_atom": 1.6, "centre_eV": -3.68, "lower_mark_eV": -4.8, "upper_mark_eV": -2.1}, "Pu 5f": {"electrons_per_atom": 4.7, "centre_eV": -2.16, "lower_mark_eV": -3.5, "upper_mark_eV": -1.1}, "O 2p": {"electrons_per_atom": 4.7, "centre_eV": -2.09, "lower_mark_eV": -4.1, "upper_mark_eV": -0.6}}, "shares_within_0.3_eV_of_the_valence_band_top_percent": {"O 2p": 92, "Pu 5f": 3, "Sc 3d": 2, "the rest": 3}, "shares_within_0.3_eV_of_the_conduction_band_bottom_percent": {"Pu 5f": 76, "O 2p": 19, "Sc 3d": 2, "the rest": 2}, "shares_of_the_highest_filled_state_percent": {"O 2p": 99, "Sc 3d": 1}, "shares_of_the_lowest_empty_state_percent": {"Pu 5f": 77, "O 2p": 15, "In 5s": 3, "Sc 3d": 2, "the rest": 3}}, "ground_state": {"method": "r²SCAN+U", "program": "dft", "energy_above_hull_meV_per_atom": 123, "magnetic_order": "antiferromagnetic"}, "notes_on_the_results": {"notes": ["The remaining notes are on the crystal's structure and ground state.", "The ground state's moments on plutonium are the spins alone, without the orbital moments that spin–orbit coupling brings. The real moments on plutonium, and their order, may be quite different, or they may vanish.", "The electrons with a U may settle in several states, and this is the lowest that a search found in this cell."]}, "run_times": {"this_property": ["r²SCAN+U single point with density of states (24 atoms, 60 k-points, 648-point k-mesh for the density of states, spin-polarised): 2.6 min on 16 vCPUs (Intel Xeon)."]}}